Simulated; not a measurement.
{"formula": "In2Si2O7", "space_group": "C2/m", "property": "point defect", "of": {"defect": "Si on In's site"}, "method": {"name": "HSE06 supercell at one k-point, with the atoms held where r²SCAN left them after a search in PBEsol, and corrected for its size", "program": "VASP 6.6.1, with our DFT code for the band gap and the permittivities, and pydefect 0.10.1 for the correction", "known_error": "This sort of defect wasn't checked systematically, but donors' levels deeper than 0.1 eV were 0.3 eV from measured ones on average, and anion vacancies' 0.5 eV."}, "notes": ["Charges from +1 to −1 were calculated, in a supercell of 88 atoms whose images lie 10.3 Å apart. There, at one mean-value k-point, away from Γ, VASP relaxed nine defect structures with PBEsol, and then, with r²SCAN, the best at each charge that the defect held. A relaxation stops, often at its first step in the second functional, once it is predicted to gain under 4 meV more in the first or 8 meV in the second, and that gain is counted. One that runs out of steps may have up to 50 meV left. The size correction (after Kumagai and Oba) uses a static permittivity of 7.6 to 10.3 by axis.", "Only the nearest neighbours are listed, so longer bonds may be left out.", "The remaining notes are on the crystal's structure and ground state.", "The gap in r²SCAN is typically 20 to 30% too narrow, by our tests."], "caution": "Some of these results are doubtful; see the notes after them.", "values": {"host_band_gap_eV": 4.71, "stable_charges": [1, 0], "further_charges_may_be_stable": true, "transition_levels": [{"charges": "+1/0", "above_valence_band_eV": null, "below_conduction_band_eV": null}]}, "structure": {"cell": {"a": 6.65, "b": 8.634, "c": 4.711, "beta": 102.82}, "sites": [["In", "4g", 0, 0.3078, 0], ["Si", "4i", 0.2201, 0, 0.4101], ["O", "2c", 0, 0, 0.5], ["O", "4i", 0.3897, 0, 0.7171], ["O", "8j", 0.2348, 0.1557, 0.2186]], "relaxed_in": "r²SCAN", "starting_structure": "a measured one from the Crystallography Open Database"}, "ground_state": {"method": "r²SCAN", "program": "our DFT code", "energy_above_hull_meV_per_atom": 0, "magnetic_order": "none"}, "notes_on_the_results": {"notes": ["VASP then ran HSE06 on two of the defect's structures and on the perfect cell, with the atoms held. Those are the states that were stable in r²SCAN or might become so, and the hybrid hasn't tested any other charge. The valence-band top is the perfect cell's highest level, moved by r²SCAN's step from its k-point to the true top, and the gap of 4.7 eV is HSE06's by our DFT code.", "As the Fermi level rises through the gap, the defect's charge goes from +1 to 0. (+1/0) isn't settled: at a charge of 0, the study in r²SCAN, with self-interaction taken out, traps its electron, and the hybrid binds it less than that study does, and by under 0.6 eV if at all, on a structure from that study. It isn't known whether the defect can turn negative.", "Counting from the valence-band top, the study from r²SCAN's energies, in the same gap, has (+1/0) at 4.13 eV. That study's energy at a charge of 0 isn't plain r²SCAN's, whose self-interaction tends to spread a carrier. The trapped electron's energy is taken from its orbital, as calculated in the same structure without that carrier.", "At a charge of +1, it has 6 O at 1.79 to 1.96 Å, where In had 6 O at 2.12 to 2.25 Å.", "With self-interaction taken out, the study in r²SCAN traps an electron 0.58 eV from the conduction-band bottom, at a charge of 0. Methods can differ by half an eV or more on such a carrier, even on one structure.", "At a charge of −1 the extra electrons spread widely from each of the search's usual starting structures that settled in PBEsol, whose conduction band lies too low. So four distorted starting structures were relaxed again at a k-point where that band lies 0.86 eV higher. The lowest structure that kept those electrons localised was relaxed in r²SCAN at the usual k-point, and kept them there too.", "These further numbers aren't settled. A state at a charge of 0 isn't counted, since a carrier is bound less than in r²SCAN with its self-interaction taken out. If it is counted, then by HSE06's own states, at +1 and 0, (+1/0) lies 0.07 eV inside the conduction band.", "No starting structure put a second electron into the first one's distortion, so a state with two may lie lower than any here, which would deepen its level or add one.", "HSE06 often makes so wide a gap too narrow, by a few tenths of an eV or, in the widest, by over 2 eV, so levels may lie further from one edge or both than is given, and one just inside the true gap may be missed."]}, "run_times": {"this_property": ["Our DFT code, r²SCAN single point (11 atoms, 80 k-points): 7 s on 4 vCPUs (AMD EPYC).", "Our DFT code, HSE06 single point with band energies (11 atoms, 48 k-points, bands at 3 k-points): 27 s on 16 vCPUs (AMD EPYC).", "Our DFT code, r²SCAN single point with band energies (11 atoms, 144 k-points, bands at 4 k-points): 11 s on 4 vCPUs (AMD EPYC).", "Our DFT code, r²SCAN DFPT Γ-point phonons, permittivity and Born charges with their ground state (11 atoms, 80 k-points, further k-points of its own for the field's response): 21 s on 16 vCPUs (AMD EPYC).", "pydefect, finite-size charge corrections, 14 runs: 2 to 4 s each on 4 vCPUs, summing to 37 s.", "Its runs, timed or not, include those on the perfect crystal, and the semilocal search for the defect's structures."]}}